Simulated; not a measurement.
{"formula": "SrYAgTe3", "space_group": "Cmcm", "property": "band gap under pressure", "method": {"name": "r²SCAN+rVV10, from cells of slightly less and more volume with the shape and atoms relaxed, at 0 K", "program": "dft", "known_error": "In our tests of r²SCAN on nine mostly stiff crystals without moments, the gap's dE/d ln V was on average 1.0 eV from the measured one and its dE/dP 7 meV per GPa, though a soft crystal's error per GPa can be many times that."}, "notes": ["The slopes leave out spin–orbit coupling, which can change them.", "The remaining notes are on the crystal's structure and ground state.", "r²SCAN+rVV10 puts Cu's and Ag's filled d levels too high, so such a compound's gap is typically 0.6 to 1.1 eV too narrow, and can close.", "With spin–orbit coupling a gap in r²SCAN+rVV10 is usually too narrow, so it needn't be nearer the real one than the gap without."], "caution": "The crystal's structure or ground state is in some doubt; see the notes after the results.", "values": {"gap_slope_with_pressure_meV_per_GPa": -48.4, "gap_slope_with_log_volume_eV": 2.01, "least_direct_gap_slope_with_log_volume_eV": 1.13, "hydrostatic_bulk_modulus_GPa": 41.6}, "structure": {"cell": {"a": 4.409, "b": 14.651, "c": 11.358}, "sites": [["Ag", "4c", 0, 0.4717, 0.25], ["Sr", "4c", 0, 0.7599, 0.25], ["Y", "4a", 0, 0, 0], ["Te", "4c", 0, 0.0892, 0.25], ["Te", "8f", 0, 0.3571, 0.0556]], "relaxed_in": "r²SCAN+rVV10", "starting_structure": "a calculated one, made by putting other elements into a structure from the Materials Project or the Crystallography Open Database and relaxing it with the learned potential PET-OMat"}, "ground_state": {"method": "r²SCAN+rVV10", "program": "dft", "energy_above_hull_meV_per_atom": 11, "band_gap_eV": 1.1, "band_gap_with_spin_orbit_eV": 0.85, "magnetic_order": "none"}, "notes_on_the_results": {"notes": ["With 2% less and more volume (steps of 0.02 in ln V), and the shape and atoms relaxed, the pressure changes by +0.87 and −0.79 GPa, which is a bulk modulus of 41.6 GPa. Each 1% of volume changes a by 0.27%, b by 0.37% and c by 0.36%.", "The r²SCAN+rVV10 gap changes by −43 meV when squeezed and by +37 meV when stretched, so dE/d ln V is 2.01 eV and dE/dP is −48.4 meV per GPa.", "The least direct gap changes by −24 meV when squeezed and by +22 meV when stretched, so its dE/d ln V is 1.13 eV and its dE/dP is −27.1 meV per GPa.", "The remaining notes are on the crystal's structure and ground state.", "The crystal lies 11 meV per atom above another structure of this formula, one from OQMD in space group Pnma."]}, "run_times": {"this_property": ["r²SCAN+rVV10 relaxation in a fixed cell, 6 runs (12 atoms, 120 k-points): from 10 s (1 step) to 23 s (4 steps) on 16 vCPUs (AMD EPYC), summing to 95 s.", "r²SCAN+rVV10 single point with band energies, 3 runs (12 atoms, 24 k-points, bands at 54 k-points): 9 to 10 s each on 16 vCPUs (AMD EPYC), summing to 28 s.", "Together these used 33 vCPU-minutes."]}}